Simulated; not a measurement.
{"formula": "TlZnMoF6", "space_group": "Imma", "property": "magnetic ground state among collinear orders", "method": {"name": "r²SCAN+U (U = 2.7 eV on Mo)", "program": "dft", "known_error": "On oxides and halides with a U in our tests, it told rightly whether a magnet has a net moment or is an antiferromagnet in 158 of 184, missed measured ordered moments by 0.3 μB on average, and gave an order to 10 of 11 that really have none. Its competing phases and elements may have used any of our builds. Put on one zero, their energies agreed within 0.13 meV per atom in nine of ten, but about one magnetic run in fifty ended in another state."}, "notes": ["The moments are spins alone, and a site's is that within a sphere whose radius is about 0.4 of its atom's shortest bond. That holds only a third to three quarters of a 4d or 5d ion's spin.", "The values with spin–orbit coupling rest on a further run, with no atom moved and the spins started along c. All the others leave it out.", "The gap in r²SCAN+U may be too narrow, but a U on Mo or W can also open a gap in a crystal that is really a metal."], "caution": "Some of these results are doubtful; see the notes after them.", "structure": {"cell": {"a": 7.404, "b": 7.649, "c": 10.774}, "sites": [["Tl", "4e", 0, 0.25, 0.5434], ["Zn", "4c", 0.25, 0.25, 0.25], ["Mo", "4a", 0, 0, 0], ["F", "4e", 0, 0.25, 0.3058], ["F", "4e", 0, 0.25, 0.9245], ["F", "16j", 0.2112, 0.0651, 0.1153]], "relaxed_in": "r²SCAN+U (U = 2.7 eV on Mo)", "starting_structure": "a calculated one from the Alexandria database"}, "values": {"magnetic_order": "antiferromagnetic", "kind_of_order_is_decided_in_this_method": true, "net_moment_μB_per_formula_unit": 0.0, "site_moments_μB": {"Mo": [1.74, -1.74]}, "with_spin_orbit": {"sizes_of_spin_moments_μB": {"Mo": 1.74}}, "without_it_on_the_same_k_points": {"sizes_of_spin_moments_μB": {"Mo": 1.74}}, "list_of_orders": [{"order": "spins opposed in all of the Mo–Mo pairs at 3.82 Å, none at 6.54 Å and none at 7.40 Å", "energy_meV_per_magnetic_atom": -0.7}, {"order": "spins opposed in all of the Mo–Mo pairs at 3.82 Å, half at 6.54 Å and all at 7.40 Å", "energy_meV_per_magnetic_atom": -0.6}, {"order": "the ground state's order (spins opposed in all of the Mo–Mo pairs at 3.82 Å, all at 6.54 Å and none at 7.40 Å)", "energy_meV_per_magnetic_atom": -0.6}, {"order": "spins opposed in half of the Mo–Mo pairs at 3.82 Å, half at 6.54 Å and all at 7.40 Å", "energy_meV_per_magnetic_atom": -0.3}, {"order": "parallel spins", "energy_meV_per_magnetic_atom": 0}]}, "ground_state": {"method": "r²SCAN+U", "program": "dft", "energy_above_hull_meV_per_atom": 9}, "notes_on_the_results": {"notes": ["By their coarse meshes of k-points, the list's energies can be several meV off.", "The lowest orders that were compared lie within 1 meV per magnetic atom of each other, so in this method the crystal would order only below about 10 K, if at all, unless other pairs of spins couple more strongly.", "Spins are opposed in all of the Mo–Mo pairs at 3.82 Å. The spins form alternating (011) layers, 3.1 Å apart.", "This is the lowest state found from nine collinear starts. The list's distances and energies, per Mo, are from rougher runs with fewer k-points, on the structure relaxed from parallel spins. With the two compared states relaxed and with the full k-points, this state lies 0.7 meV per Mo below parallel spins. The order that is lowest in the list has no final run to set against this one, so the pattern of the opposed spins is in doubt. The list leaves out further states, from −0.3 up."]}}